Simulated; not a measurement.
{"formula": "TiIr6Zn5", "space_group": "Immm", "property": "orbital make-up of the electronic states", "method": {"name": "r²SCAN, with Löwdin's projections of the states", "program": "our DFT code", "known_error": "In our tests on 61 crystals, our DFT code and VASP agreed within 0.05 eV on a centre and 1 point on a share nine times in ten, but another choice of orbitals often changes a share by 10 to 60% of itself, and typically moves a centre by 0.1 eV, or by 0.3 for an early metal's d and 0.7 for a metal's p."}, "notes": ["Our DFT code projects the states on free atoms' orbitals, made orthogonal by Löwdin's method, and our own script averages over energy, so counts and shares are approximate.", "A shell's centre is the mean energy of the middle 80% of its filled states, over all its element's atoms, and its marks are the means around their 10% and 90% points. Its count includes its share of the bonds, so a formally empty shell has one too.", "In our tests against measurement (in arXiv:1505.05245 and arXiv:2007.11150), r²SCAN put the d states of Zn and Cd 1.6 to 3.2 eV too high.", "Energies are from the Fermi level, and states are counted down to −12 eV, or −17 for Ti 3d and Zn 3d. A shell may have gaps between its marks, so its centre is a mean and needn't be a level. Weight in a distant band can pull a mark far out, and the centre too.", "Densities of states are of both spins, and are converged to about 5%, except beside narrow peaks and in dips. Those at the Fermi level are averaged over about 0.1 eV, so beside a steep edge they take in its tail.", "The rest of the states lies in shells that aren't named, such as most elements' outer s, or in no orbital, as between the atoms. Most metals' empty p shells aren't projected on, so their neighbours' counts and shares take in part of that weight.", "These states are calculated without spin–orbit coupling, which would split Ir 5d."], "structure": {"cell": {"a": 4.263, "b": 6.035, "c": 12.769}, "sites": [["Ti", "2a", 0, 0, 0], ["Ir", "4h", 0, 0.2446, 0.5], ["Ir", "8l", 0, 0.2527, 0.1671], ["Zn", "2d", 0.5, 0, 0.5], ["Zn", "4i", 0, 0, 0.3312], ["Zn", "4j", 0.5, 0, 0.1633]], "relaxed_in": "r²SCAN", "starting_structure": "a calculated one from the Alexandria database"}, "values": {"filled_shells": {"Ti 3d": {"electrons_per_atom": 2.8, "centre_eV": -2.84, "lower_mark_eV": -5.5, "upper_mark_eV": -1.0}, "Ir 5d": {"electrons_per_atom": 8.3, "centre_eV": -2.52, "lower_mark_eV": -5.5, "upper_mark_eV": -0.6}, "Zn 3d": {"electrons_per_atom": 9.9, "centre_eV": -6.88, "lower_mark_eV": -7.4, "upper_mark_eV": -5.6}}, "states_at_the_fermi_level_per_eV_per_atom": 0.35, "mean_states_per_eV_per_atom_in_ranges_from_the_fermi_level": {"−1.5 to 0 eV": 0.98, "−0.3 to 0 eV": 0.56, "0 to 0.3 eV": 0.28, "0 to 1.5 eV": 0.22}, "shares_at_the_fermi_level_percent": {"Ir 5d": 64, "Ti 3d": 7, "Zn 3d": 3, "the rest": 25}, "states_at_the_fermi_level_per_eV_per_atom_of_its_element": {"Ti 3d": 0.3, "Ir 5d": 0.46, "Zn 3d": 0.026}}, "ground_state": {"method": "r²SCAN", "program": "our DFT code", "energy_above_hull_meV_per_atom": 39, "magnetic_order": "none"}, "notes_on_the_results": {"notes": ["Within 1.5 eV of the Fermi level the density of states, per eV and atom and averaged over about 0.1 eV, is highest (1.23) at −0.70 eV. Within 1.5 eV of the Fermi level it is lowest (0.19) at +1.20 eV."]}, "run_times": {"this_property": ["Our DFT code, r²SCAN single point with density of states (12 atoms, 9×9×9 k-mesh, 16×16×16 k-mesh for the density of states): 99 s on 16 vCPUs (Intel Xeon)."]}}